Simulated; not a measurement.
{"formula": "Mg14HfSn", "space_group": "Amm2", "property": "plasma frequency and Fermi velocity", "method": {"name": "r²SCAN", "program": "The DFT code and BoltzTraP2 26.3.1", "known_error": "In our tests on 28 metals, its plasma frequencies missed the measured ones by 13% in the median and were mostly too high, most of all in the magnets Fe and FeSn, at 1.7 and 2.6 times the measured."}, "notes": ["BoltzTraP2 interpolated the bands from 5090 irreducible k-points. The sums over the Fermi surface are at 300 K, without spin–orbit coupling. The plasma frequency is Drude's, unscreened. All electrons are taken to have one mean free path λ, which isn't calculated. Correlations that make electrons heavier are left out."], "caution": "The crystal's structure or ground state is in some doubt; see the notes after the results.", "values": {"plasma_frequency_eV": 4.18, "rms_fermi_velocity_1e5_m_per_s": 5.91, "resistivity_times_mean_free_path_1e-16_ohm_m2": 17.9, "lowest_plasma_frequency_eV": 3.71, "highest_plasma_frequency_eV": 4.44, "resistivity_times_mean_free_path_along_best_axis_1e-16_ohm_m2": 16.4, "resistivity_times_mean_free_path_along_worst_axis_1e-16_ohm_m2": 20.9}, "structure": {"cell": {"a": 10.329, "b": 6.205, "c": 11.106}, "sites": [["Mg", "2a", 0, 0, 0], ["Mg", "2a", 0, 0, 0.4998], ["Mg", "4c", 0.251, 0, 0.1628], ["Mg", "4c", 0.2501, 0, 0.6605], ["Mg", "4d", 0, 0.2506, 0.7498], ["Mg", "4e", 0.5, 0.2481, 0.7504], ["Mg", "8f", 0.25, 0.2451, 0.4129], ["Hf", "2b", 0.5, 0, 0.5016], ["Sn", "2b", 0.5, 0, 0.9987]], "relaxed_in": "r²SCAN", "starting_structure": "a calculated one from the Alexandria database"}, "ground_state": {"method": "r²SCAN", "program": "dft", "energy_above_hull_meV_per_atom": 62, "magnetic_order": "none"}, "notes_on_the_results": {"notes": ["The plasma frequency is 4.44 eV along b, 4.35 along c and 3.71 along a, with a root mean square of 4.18. On their own k-mesh, these sums have 0.43 states per eV and atom at the Fermi level.", "The resistivity times λ is 16.4 × 10⁻¹⁶ Ω m² along b, 17.0 along c and 20.9 along a, with a harmonic mean of 17.9.", "The remaining notes are on the crystal's structure and ground state.", "Learned potentials relaxed some other structures of this formula and put them higher, and DFT didn't calculate them, so one may still be lower."]}, "run_times": {"this_property": ["r²SCAN single point with band energies, 13 runs (16 atoms, 120 k-points): from 24 s (bands at 276 k-points) to 3.0 min (bands at 1,697 k-points) on 16 vCPUs, summing to 18 min.", "BoltzTraP2, band interpolation and Boltzmann transport, 5 runs (16 atoms): from 4 s (8 bands, 52 irreducible k-points) to 21 s (9 bands, 1,799 irreducible k-points) on 4 vCPUs (AMD EPYC), summing to 44 s.", "BoltzTraP2, band interpolation and Boltzmann transport (16 atoms, 9 bands, 5,090 irreducible k-points): 2.2 min on 32 vCPUs (AMD EPYC).", "Together these used 6.1 vCPU-hours."]}}